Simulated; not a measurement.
{"formula": "RhSi", "space_group": "P2_1/c", "property": "relaxed structure and ground state", "method": {"name": "optB86b-vdW", "program": "VASP 6.6.1", "in_general": "The crystal is relaxed with density functional theory in VASP, a plane-wave PAW code, using optB86b-vdW, a nonlocal van der Waals functional, with spin. DFT starts from a learned potential's guess (PET-MAD or PET-OMat) where that lies near the starting structure, and from the starting structure too where the guess goes far. A few collinear magnetic orders are tried wherever a moment survives, and the relaxation keeps the starting symmetry unless such an order lowers it. All this is at 0 K, for perfectly ordered crystals, without zero-point energy, spin–orbit coupling or a Hubbard U. VASP gives the energies, forces and stresses, and our own optimiser moves the atoms and the cell, with the stress corrected for the finite cutoff."}, "structure": {"cell": {"a": 4.596, "b": 4.586, "c": 5.59, "beta": 115.39}, "sites": [["Rh", "4e", 0.1998, 0.1439, 0.3822], ["Si", "4e", 0.2883, 0.6475, 0.5596]], "relaxed_in": "optB86b-vdW", "starting_structure": "a measured one from the Crystallography Open Database", "before_relaxation": {"space_group": "P2_1/c", "cell": {"a": 4.588, "b": 4.568, "c": 5.535, "beta": 115.92}, "sites": [["Rh", "4e", 0.1994, 0.1499, 0.3994], ["Si", "4e", 0.303, 0.638, 0.606]]}}, "values": {"volume_Å3_per_atom": 13.3, "density_g_per_cm3": 8.17, "formation_energy_eV_per_atom": -0.779, "band_gap_eV": 0.0, "magnetic_order": "none"}, "measured": ["Measured at an unlisted temperature: a = 4.588 Å, b = 4.568 Å, c = 5.535 Å and β = 115.92° (Schellenberg et al., Journal of the Less-Common Metals 109, 261, 1985; COD 1540903). The relaxed volume is 2.0% larger. In the measured cell, the relaxed fractional coordinates put every atom within 0.24 Å of its measured place."], "notes_on_the_results": {"notes": ["Relaxed RhSi: space group P2_1/c, 8 atoms in the primitive cell, 13.30 Å³ per atom, 8.17 g/cm³", "Neighbours: Rh has 7 Si (6 at 2.41 to 2.58 and 1 at 3.00 Å) and 6 Rh at 2.82 to 2.99 Å. Si has 7 Rh (6 at 2.41 to 2.58 and 1 at 3.00 Å) and 4 Si (1 at 2.68, 1 at 2.79 and 2 at 2.95 Å).", "DFT ends in this structure both from the starting structure and from a learned potential's guess.", "Formation energy: −0.779 eV per atom, from fcc Rh (space group Fm-3m) and Si (space group Fd-3m).", "Magnetism: no moments. No lower state came from starting with parallel spins.", "Band gap (optB86b-vdW): none, as the valence and conduction bands overlap, by at least 0.44 eV. The density of states at the Fermi level, averaged over about 0.1 eV, is 0.08 per eV per atom."]}, "run_times": {"this_calculation": ["VASP, optB86b-vdW single point, 5 runs (8 atoms): from 47 s (48 k-points, spin-polarised, light settings) to 2.7 min (420 k-points) on 16 vCPUs, summing to 6.4 min.", "The learned potential PET-OMat, finite-difference Hessian to precondition DFT's relaxation, 3 runs (8 atoms): 11 to 13 s each on 4 vCPUs (AMD EPYC), summing to 37 s.", "VASP, optB86b-vdW relaxation, 3 runs (8 atoms): from 2.4 min (192 k-points, 3 steps) to 6.8 min (420 k-points, 3 steps) on 16 vCPUs, summing to 12 min.", "VASP, optB86b-vdW single point with band energies (8 atoms, 420 k-points, bands at 1,440 k-points): 8.1 min on 16 vCPUs (AMD EPYC).", "Together these used 7.0 vCPU-hours."]}}